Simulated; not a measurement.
{"formula": "Au5AlSn2", "space_group": "C2/m", "property": "relaxed structure and formation energy", "method": {"name": "r²SCAN", "program": "dft", "known_error": "On alloys and other crystals with few anions or none in our tests, it missed measured formation enthalpies by 0.05 eV per atom and volumes by 1.5% on average. Its competing phases and elements may have used any of our builds. Put on one zero, their energies agreed within 0.13 meV per atom in nine of ten, but about one magnetic run in fifty ended in another state."}, "notes": ["The values with spin–orbit coupling rest on a further run, with no atom moved. All the others leave it out.", "The hull is built from a list of measured and predicted phases of these elements, in the same method. Most of those were relaxed by a learned potential and then loosely by DFT, which in a few left the potential's cell as it was.", "In our tests the cohesive energies of 22 transition metals missed by 0.4 eV per atom on average, and a compound carries its elements' errors in proportion.", "The states at the Fermi level are averaged over about 0.1 eV.", "A label such as Au1 counts that element's sites, in the structure's order.", "The formation energy is relative to fcc Au, fcc Al and grey Sn.", "Our list of phases has no other structure of this formula, so none was compared.", "r²SCAN puts grey tin, the reference for Sn, about 0.1 eV per atom too far below white tin, the metal (against the real difference in Mehl et al., arXiv:2010.07168). So a metal's formation energy can be about 0.1 eV too high for each Sn atom, as our fit to measured intermetallics also finds, with a wide scatter. That changes its energy above the hull only where elemental Sn is a competing phase."], "values": {"formation_energy_eV_per_atom": -0.077, "energy_above_hull_meV_per_atom": 115, "cohesive_energy_eV_per_atom": 3.48, "band_gap_eV": 0.0, "states_at_fermi_level_per_eV_per_atom": 0.32, "unenhanced_sommerfeld_coefficient_mJ_per_K2_per_mol_of_atoms": 0.75, "density_g_per_cm3": 12.68, "volume_Å3_per_atom": 20.44, "magnetic_order": "none", "formation_energy_with_spin_orbit_eV_per_atom": -0.081, "band_gap_with_spin_orbit_eV": 0.0, "states_at_fermi_level_with_spin_orbit_per_eV_per_atom": 0.32, "dimensions_of_bonding": 3, "is_polar": false, "nearest_neighbours_Å": {"Au–Al": 2.59, "Au–Sn": 2.95}, "neighbours": {"Au1": "2 Al at 2.59 Å, 4 Au at 2.82 Å and 2 Sn at 2.95 Å", "Au2": "1 Al at 2.60 Å, 4 Au (2 at 2.82, 1 at 2.87 and 1 at 3.01 Å) and 4 Sn (1 at 2.98, 1 at 3.00 and 2 at 3.02 Å)", "Al": "6 Au (2 at 2.59 and 4 at 2.60 Å)", "Sn": "9 Au at 2.95 to 3.02 Å"}, "shortest_distances_of_other_pairs_Å": {"Al–Sn": 3.64, "Sn–Sn": 3.77}, "lowest_mixture_of_other_formulas": [{"formula": "AuSn", "space_group": "P6_3/mmc", "share_of_atoms": 0.5, "formation_energy_eV_per_atom": -0.13, "structure_is_from": "the Materials Project"}, {"formula": "Au8Al3", "space_group": "R-3c", "share_of_atoms": 0.344, "formation_energy_eV_per_atom": -0.274, "structure_is_from": "the Materials Project"}, {"formula": "Au4Al", "space_group": "P2_13", "share_of_atoms": 0.156, "formation_energy_eV_per_atom": -0.212, "structure_is_from": "the Materials Project"}], "energy_above_that_mixture_meV_per_atom": 115}, "structure": {"cell": {"a": 9.05, "b": 7.046, "c": 5.181, "beta": 98.07}, "sites": [["Au", "2a", 0, 0, 0], ["Au", "8j", 0.119, 0.3001, 0.3236], ["Al", "2c", 0, 0, 0.5], ["Sn", "4i", 0.326, 0, 0.1615]], "relaxed_in": "r²SCAN", "before_relaxation": {"source": "a calculated one from the Alexandria database", "space_group": "C2/m", "cell": {"a": 9.169, "b": 7.076, "c": 5.23, "beta": 96.57}, "sites": [["Au", "2a", 0, 0, 0], ["Au", "8j", 0.1224, 0.299, 0.3215], ["Al", "2c", 0, 0, 0.5], ["Sn", "4i", 0.3299, 0, 0.1653]]}}, "notes_on_the_results": {"notes": ["DFT reaches this structure both by itself and after a learned potential has taken the relaxation's first steps. No distortion of lower symmetry was looked for, except any that an order of spins or orbitals brings, so the crystal may be unstable against one.", "No lower state came from starting with parallel or opposed spins."]}, "run_times": {"relaxation_and_ground_state": ["The learned potential PET-MAD, first guess at the structure, which DFT may not use (8 atoms): 16 s on 4 vCPUs (AMD EPYC).", "r²SCAN single point, 7 runs (8 atoms): from 9 s (216 k-points, light settings) to 29 s (216 k-points, spin-polarised, light settings) on 4 vCPUs, summing to 2.0 min.", "r²SCAN single point, 5 runs: from 7 s (8 atoms, 600 k-points) to 14 s (16 atoms, 108 k-points, spin-polarised, light settings) on 16 vCPUs (AMD EPYC), summing to 57 s.", "r²SCAN relaxation, 2 runs (8 atoms): 13 s (256 k-points, 7 steps) and 24 s (600 k-points, 9 steps) on 16 vCPUs (AMD EPYC).", "r²SCAN relaxation (8 atoms, 80 k-points, 5 steps): 16 s on 4 vCPUs (Intel Xeon).", "r²SCAN single point with band energies (8 atoms, 288 k-points, bands at 400 k-points): 9 s on 16 vCPUs (AMD EPYC).", "r²SCAN single point with density of states (8 atoms, 135 k-points, 1,080-point k-mesh for the density of states): 8 s on 16 vCPUs (AMD EPYC).", "r²SCAN+SOC single point with density of states (8 atoms, 135 k-points, 1,080-point k-mesh for the density of states): 31 s on 16 vCPUs (AMD EPYC).", "Together these used 48 vCPU-minutes."]}}